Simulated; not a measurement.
{"formula": "YRu4Sb12", "space_group": "Im-3", "property": "optical response and colour of a metal", "method": {"name": "r²SCAN", "program": "dft", "known_error": "In our tests on 21 metals, its reflectance near 633 nm missed the measured one by 4 percentage points in the median, but by 19 to 28 in copper, TiN and AuAl₂, and in an earlier test by 38 in VN."}, "notes": ["The spectrum is that of independent particles, without local fields or spin–orbit coupling. The free electrons' damping isn't calculated, but taken as 0.1 eV. The transitions between bands are smeared by 0.1 eV, and their lifetimes, which would smooth peaks and dips, are left out.", "A reflectance is a flat surface's at normal incidence, and the colour is that of its mirror reflection in daylight. They and ε are means over polarisations. The film is free-standing and has that mean ε, and the sunlight is AM1.5G. The sphere is far smaller than the wavelength, and a value for a range is a mean over photon energy. The dip is the lowest clear local minimum from 390 to 750 nm, and its place is only rough.", "The lowest plasmon is taken as the first energy at which ε₁ rises through zero with an ε₂ under 2, or under 5 if that zero is sharp. The strongest peak of energy loss can lie far higher. Over 8 eV ε₁ often grazes zero, so the plasmon can be many eV wide, and another zero could have counted. Its energy hasn't been tested against measurement."], "structure": {"cell": {"a": 9.321}, "sites": [["Y", "2a", 0, 0, 0], ["Ru", "8c", 0.25, 0.25, 0.25], ["Sb", "24g", 0, 0.1569, 0.3395]], "relaxed_in": "r²SCAN", "starting_structure": "a calculated one from the Alexandria database"}, "values": {"unscreened_plasma_energy_of_free_electrons_eV": 1.82, "lowest_plasmon_eV": 16.61, "interband_onset_eV": null, "reflectance_percent": {"450 nm": 53, "550 nm": 50, "633 nm": 47, "650 nm": 47}, "permittivity_at_633_nm": {"ε1": 16, "ε2": 18}, "dip_in_reflectance": {"wavelength_nm": 630, "reflectance_percent": 47}, "interband_ε2": {"0.5 eV": 10, "0.75 eV": 3.7, "1 eV": 15, "1.25 eV": 20, "1.5 eV": 17, "2 eV": 18, "3 eV": 24, "5 eV": 12}, "colour_CIELAB": {"L*": 76, "a*": -2, "b*": -4, "C*": 4}, "sunlight_absorbed_by_an_opaque_piece_percent": 51, "daylight_through_a_10_nm_film_percent": 19, "absorption_of_a_small_sphere_in_water_um2_per_um3": {"400 to 700 nm": 7.5, "700 to 1350 nm": 2.8}, "mean_interband_ε2_from_800_to_2500_nm": 13}, "ground_state": {"method": "r²SCAN", "program": "dft", "energy_above_hull_meV_per_atom": 38, "magnetic_order": "none"}, "notes_on_the_results": {"notes": ["The mean ε₁ first rises through zero at 0.47 eV, but with an ε₂ of 15 that is too damped to count as a plasmon. The lowest zero that is sharp, or has little loss, is the plasmon at 16.61 eV.", "Up to 8 eV, the mean ε₂ of the transitions between bands has a local peak of 26 at 2.7 eV. It is already over 1 at 0.3 eV, the lowest energy that is looked at, so no onset is given. A clear window, in which it stays under 1 just above the plasmon, is looked for only where the plasmon lies under 5 eV.", "The absorption of a small sphere of it in water has no strong, clear peak between 0.5 and 5 eV, but rises to 44 μm² per μm³ by 5 eV. The sphere's plasmon needs ε₁ near −3.5 and a small ε₂."]}, "run_times": {"this_property": ["r²SCAN single point with independent-particle optics (17 atoms, 6×6×6 k-mesh, 266 bands, k·p interpolation between the k-points): 1.8 min on 4 vCPUs (AMD EPYC)."]}}